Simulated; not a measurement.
{"formula": "Rb2AgBiCl6", "space_group": "I4/m", "property": "electric field gradients and quadrupole couplings", "method": {"name": "r²SCAN+rVV10", "program": "dft", "known_error": "In our tests on 74 crystals, 83 quadrupole couplings of various elements lay typically 10% from the measured ones, and within 25% four times in five, though small ones can be far off."}, "notes": ["The gradients are for atoms at rest. Vzz is the tensor's principal value of largest size. A coupling is the size of eQVzz/h, for the isotope's tabulated quadrupole moment Q (Stone, IAEA, INDC(NDS)-0833, 2021, and for Bi arXiv:2503.19488). A site's number counts its element's sites in the structure's order. The gradients are calculated with harder PAW data than usual, which can change the gradients at elements other than Bi by about a tenth.", "Spin–orbit coupling is left out, which can move the gradients at and beside Bi. In our tests it moved some heavy elements' by next to nothing, and Bi's in Bi₂Se₃ by over half.", "The remaining notes are on the crystal's structure and ground state.", "r²SCAN+rVV10 puts Cu's and Ag's filled d levels too high, so such a compound's gap is typically 1 to 2 eV too narrow, and can close.", "With spin–orbit coupling a gap in r²SCAN+rVV10 is usually too narrow, so it needn't be nearer the real one than the gap without."], "values": {"sites": {"Rb": {"Vzz_1e21_V_per_m2": -2.98, "asymmetry": 0.0, "isotope": "87Rb", "quadrupole_coupling_size_MHz": 9.61, "highest_NQR_line_MHz": 4.8}, "Ag": {"Vzz_1e21_V_per_m2": 3.17, "asymmetry": 0.0}, "Bi": {"Vzz_1e21_V_per_m2": 0.32, "asymmetry": 0.01, "Vzz_axis": "along c (towards a neighbouring Cl)", "isotope": "209Bi", "quadrupole_coupling_size_MHz": 3.23, "highest_NQR_line_MHz": 0.539}, "Cl1": {"Vzz_1e21_V_per_m2": 10.7, "asymmetry": 0.0, "isotope": "35Cl", "quadrupole_coupling_size_MHz": 21.1, "highest_NQR_line_MHz": 10.5}, "Cl2": {"Vzz_1e21_V_per_m2": 11.1, "asymmetry": 0.03, "isotope": "35Cl", "quadrupole_coupling_size_MHz": 22.0, "highest_NQR_line_MHz": 11.0}}}, "structure": {"cell": {"a": 7.328, "c": 10.938}, "sites": [["Rb", "4d", 0, 0.5, 0.25], ["Ag", "2a", 0, 0, 0], ["Bi", "2b", 0, 0, 0.5], ["Cl", "4e", 0, 0, 0.252], ["Cl", "8h", 0.1827, 0.3126, 0]], "relaxed_in": "r²SCAN+rVV10", "starting_structure": "a calculated one from the Open Quantum Materials Database"}, "ground_state": {"method": "r²SCAN+rVV10", "program": "dft", "energy_above_hull_meV_per_atom": 12, "magnetic_order": "none"}, "notes_on_the_results": {"notes": ["By Löwdin's projections, Bi's p orbital along the axis of Vzz holds 0.62 electrons, and the two across it 0.62 each on average. These counts move charge from anions to cations, so they compare only between sites with like neighbours, and to about 0.03 electron. In our tests an imbalance of under 0.2 electron followed the gradient poorly.", "The remaining notes are on the crystal's structure and ground state.", "The crystal's relaxation began in space group P-1 with 10 atoms in the primitive cell, and ended within 0.03 Å of the higher symmetry of space group I4/m."]}, "run_times": {"this_property": ["r²SCAN+rVV10 single point with electric field gradients (10 atoms, 5×5×5 k-mesh, 800 eV cutoff): 33 s on 16 vCPUs (Intel Xeon).", "r²SCAN+rVV10 single point (10 atoms, 5×5×5 k-mesh): 19 s on 16 vCPUs (Intel Xeon).", "Together these used 14 vCPU-minutes."]}}